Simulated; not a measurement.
{"formula": "MnP4", "space_group": "Cc", "property": "point defect", "of": {"defect": "P vacancy", "site": ["P", "4a", 0.2885, 0.0555, 0.5215]}, "method": {"name": "HSE06 supercell at one k-point, with the atoms held where r²SCAN left them after a search in PBEsol, and corrected for its size", "program": "VASP 6.6.1, with our DFT code for the band gap and the permittivities, and pydefect 0.10.1 for the correction", "known_error": "This sort of defect wasn't checked systematically, but donors' levels deeper than 0.1 eV were 0.3 eV from measured ones on average, and anion vacancies' 0.5 eV."}, "caution": "Some of these results are doubtful; see the notes after them.", "structure": {"cell": {"a": 5.096, "b": 10.503, "c": 10.859, "beta": 93.82}, "sites": [["Mn", "4a", 0, 0.1, 0], ["Mn", "4a", 0.2184, 0.2278, 0.2217], ["P", "4a", 0.0186, 0.1156, 0.7875], ["P", "4a", 0.0303, 0.4183, 0.7624], ["P", "4a", 0.1873, 0.4498, 0.9573], ["P", "4a", 0.1951, 0.2467, 0.4405], ["P", "4a", 0.2885, 0.0555, 0.5215], ["P", "4a", 0.3033, 0.2533, 0.021], ["P", "4a", 0.4135, 0.1199, 0.7113], ["P", "4a", 0.425, 0.4276, 0.6966]], "relaxed_in": "r²SCAN", "starting_structure": "a calculated one from the Materials Project"}, "values": {"host_band_gap_eV": 1.72, "stable_charges": null, "transition_levels": [{"charges": "0/-2", "above_valence_band_eV": null, "below_conduction_band_eV": null}]}, "ground_state": {"method": "r²SCAN", "program": "our DFT code", "energy_above_hull_meV_per_atom": 0, "magnetic_order": "none"}, "notes_on_the_results": {"notes": ["Charges from +3 to −3 were calculated, in a supercell of 80 atoms whose images lie 10.2 Å apart. There, at one mean-value k-point, away from Γ, VASP relaxed 24 defect structures with PBEsol, and then, with r²SCAN, the best at each charge that the defect held. A relaxation stops, often at its first step in the second functional, once it is predicted to gain under 4 meV more in the first or 8 meV in the second, and that gain is counted. One that runs out of steps may have up to 50 meV left. The size correction (after Kumagai and Oba) uses a static permittivity of 20 to 23 by axis. Of three sites it is on the one that is lowest at a charge of +1, by 0.05 and 0.19 eV in PBEsol. Its other charges were started only there, and on another site its levels may differ. Of the eight sites that P has, only three were calculated.", "VASP then ran HSE06 on five of the defect's structures and on the perfect cell, with the atoms held. Those are the states that were stable in r²SCAN or might become so, and the hybrid hasn't tested any other charge. The valence-band top is the perfect cell's highest level, moved by r²SCAN's step from its k-point to the true top, and the gap of 1.7 eV is HSE06's by our DFT code.", "As the Fermi level rises through the gap, the defect's charge seems to go from 0 to −2. (0/−2) isn't settled: at a charge of −1, a further hole may well be held like the one before it, but this method can't show by how much. Whatever that state's energy, the charges 0 and −2 cross 1.02 eV above the valence-band top and 0.70 eV below the conduction-band bottom. The charge of 0 may not be stable at all, since the state at a charge of −1 may lie lower. No positive state was found to be stable in the gap.", "Counting from the valence-band top, the study from r²SCAN's energies, in the same gap, has (0/−1) at 1.01 eV; (−1/−2) at 1.17 eV; (−2/−3) at 1.58 eV.", "At a charge of 0, with one unpaired electron, its 3 nearest P (at first 2.19 to 2.23 Å away) move by up to 0.1 Å outwards and 0.1 Å inwards, and its nearest Mn (at first 2.20 Å away) moves about 0.1 Å outwards. At a charge of −2, with one unpaired electron, its 3 nearest P (at first 2.19 to 2.23 Å away) move about 0.1 Å inwards, and its nearest Mn (at first 2.20 Å away) moves about 0.1 Å outwards.", "At a charge of −2, HSE06 leaves a force of 1.2 eV/Å, net of any in the perfect cell, on an atom, so that state might gain up to some tenths of an eV by relaxing.", "At a charge of 0 and −2 the host's own atoms have taken moments in the hybrid, which the runs without spin lack. That can make it far too stable, so these levels and energies can't be trusted.", "These further numbers aren't settled. By HSE06's own states, at +1, 0, −1, −2 and −3, (−1/−2) lies 0.10 eV inside the valence band.", "Another form of this crystal is 1 meV per atom lower, so this one may be unstable to a distortion that this supercell can't hold.", "The remaining notes are on the crystal's structure and ground state.", "At its size, the gap in r²SCAN is typically 20 to 40% too narrow, by our tests, and can be under half the real one."]}, "run_times": {"this_property": ["Our DFT code, r²SCAN single point (20 atoms, 40 k-points): 15 s on 4 vCPUs (Intel Xeon 6975P-C).", "Our DFT code, HSE06 single point with band energies (20 atoms, 75 k-points, bands at 4 k-points): 14 min on 16 vCPUs (Intel Xeon).", "Our DFT code, r²SCAN single point with band energies (20 atoms, 75 k-points, bands at 4 k-points): 18 s on 4 vCPUs (Intel Xeon 6975P-C).", "Our DFT code, r²SCAN DFPT Γ-point phonons, permittivity and Born charges with their ground state (20 atoms, 144 k-points, further k-points of its own for the field's response): 8 s on one H100 GPU.", "pydefect, finite-size charge corrections, 31 runs: 2 to 4 s each on 4 vCPUs (AMD EPYC), summing to 87 s.", "Its runs, timed or not, include those on the perfect crystal, and the semilocal search for the defect's structures."]}}